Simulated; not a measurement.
{"formula": "Ti6ZnSb2", "space_group": "P-62m", "property": "electric field gradients and quadrupole couplings", "method": {"name": "r²SCAN", "program": "dft", "known_error": "In our tests on 74 crystals, 83 quadrupole couplings of various elements lay typically 10% from the measured ones, and within 25% four times in five, though small ones can be far off."}, "notes": ["The gradients are for atoms at rest. Vzz is the tensor's principal value of largest size. A coupling is the size of eQVzz/h, for the isotope's tabulated quadrupole moment Q (Stone, IAEA, INDC(NDS)-0833, 2021). A site's number counts its element's sites in the structure's order.", "Spin–orbit coupling is left out, which can move the gradients at and beside Sb. In our tests it moved some heavy elements' by next to nothing, and Bi's in Bi₂Se₃ by over half."], "caution": "Some of these results are doubtful; see the notes after them.", "values": {"sites": {"Ti1": {"Vzz_1e21_V_per_m2": -3.55, "asymmetry": 0.65, "isotope": "49Ti", "quadrupole_coupling_size_MHz": 21.2, "highest_NQR_line_MHz": 4.34}, "Ti2": {"Vzz_1e21_V_per_m2": -1.47, "asymmetry": 0.3, "isotope": "49Ti", "quadrupole_coupling_size_MHz": 8.79, "highest_NQR_line_MHz": 1.87}, "Zn": {"Vzz_1e21_V_per_m2": -2.98, "asymmetry": 0.0, "isotope": "67Zn", "quadrupole_coupling_size_MHz": 8.8, "highest_NQR_line_MHz": 2.64}, "Sb": {"Vzz_1e21_V_per_m2": 6.84, "asymmetry": 0.0, "Vzz_axis": "along c", "isotope": "121Sb", "quadrupole_coupling_size_MHz": 89.8, "highest_NQR_line_MHz": 27.0}}}, "structure": {"cell": {"a": 7.164, "c": 3.636}, "sites": [["Ti", "3f", 0.3969, 0, 0], ["Ti", "3g", 0.7592, 0, 0.5], ["Zn", "1a", 0, 0, 0], ["Sb", "2d", "1/3", "2/3", 0.5]], "relaxed_in": "r²SCAN", "starting_structure": "a calculated one from the Open Quantum Materials Database"}, "ground_state": {"method": "r²SCAN", "program": "dft", "energy_above_hull_meV_per_atom": 34, "magnetic_order": "none"}, "notes_on_the_results": {"notes": ["By Löwdin's projections, Sb's p orbital along the axis of Vzz holds 1.26 electrons, and the two across it 1.34 each on average. These counts move charge from anions to cations, so they compare only between sites with like neighbours, and to about 0.03 electron. In our tests an imbalance of under 0.2 electron followed the gradient poorly.", "At Ti1, Ti2 and Zn, a coarser mesh of k-points may change the gradient by up to a quarter, or by 0.04 × 10²¹ V/m² where it is small."]}, "run_times": {"this_property": ["r²SCAN single point with electric field gradients (9 atoms, 3,312 k-points): 20 s on 16 vCPUs (AMD EPYC).", "r²SCAN single point with electric field gradients (9 atoms, 1,458 k-points): 44 s on 4 vCPUs (AMD EPYC).", "r²SCAN single point (9 atoms, 686 k-points): 31 s on 4 vCPUs (AMD EPYC).", "Together these used 10 vCPU-minutes."]}}